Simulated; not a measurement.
{"formula": "CuSiO3·H2O", "space_group": "R-3", "property": "relaxed structure and ground state", "method": {"name": "optB86b-vdW", "program": "VASP 6.6.1", "in_general": "The crystal is relaxed with density functional theory in VASP, a plane-wave PAW code, using optB86b-vdW, a nonlocal van der Waals functional, with spin. DFT starts from a learned potential's guess (PET-MAD or PET-OMat) where that lies near the starting structure, and from the starting structure too where the guess goes far. A few collinear magnetic orders are tried wherever a moment survives, and the relaxation keeps the starting symmetry unless such an order lowers it. All this is at 0 K, for perfectly ordered crystals, without zero-point energy, spin–orbit coupling or a Hubbard U. VASP gives the energies, forces and stresses, and our own optimiser moves the atoms and the cell, with the stress corrected for the finite cutoff."}, "structure": {"cell": {"a": 14.643, "c": 7.79}, "sites": [["Cu", "18f", 0.003, 0.4052, 0.4345], ["H", "18f", 0.0268, 0.1508, 0.9586], ["H", "18f", 0.0619, 0.8888, 0.1923], ["Si", "18f", 0.0425, 0.8248, 0.5416], ["O", "18f", 0.0215, 0.7197, 0.4348], ["O", "18f", 0.0465, 0.8654, 0.0717], ["O", "18f", 0.0657, 0.5575, 0.3835], ["O", "18f", 0.0711, 0.1805, 0.4154]], "relaxed_in": "optB86b-vdW", "starting_structure": "a measured one from the Crystallography Open Database", "before_relaxation": {"space_group": "R-3", "cell": {"a": 14.566, "c": 7.778}, "sites": [["Cu", "18f", 0.0039, 0.4065, 0.437], ["H", "18f", 0.04, 0.146, 0.941], ["H", "18f", 0.053, 0.891, 0.18], ["Si", "18f", 0.0418, 0.8244, 0.5413], ["O", "18f", 0.0188, 0.7193, 0.4359], ["O", "18f", 0.0398, 0.8578, 0.0785], ["O", "18f", 0.0656, 0.5588, 0.3806], ["O", "18f", 0.0715, 0.1809, 0.4173]]}}, "values": {"volume_Å3_per_atom": 10.05, "density_g_per_cm3": 3.26, "formation_energy_eV_per_atom": -1.6, "band_gap_eV": 0.77, "least_direct_gap_eV": 0.81, "magnetic_order": "antiferromagnetic", "net_spin_moment_μB_per_formula_unit": 0.0, "largest_atomic_spin_moment_μB": 0.61}, "measured": ["Measured at an unlisted temperature: a = 14.566 Å and c = 7.778 Å (Ribbe et al., American Mineralogist 62, 807, 1977; COD 9000576). The relaxed volume is 1.2% larger. In the measured cell, the relaxed fractional coordinates put every atom but H within 0.12 Å of its measured place, and every H within 0.28 Å. A measured place of H is often rough, above all where it was found with X-rays, which hardly see H and put it too near the atom that it is bonded to."], "notes_on_the_results": {"notes": ["Relaxed CuSiO₃·H₂O: space group R-3, 48 atoms in the primitive cell, 10.05 Å³ per atom, 3.26 g/cm³", "Neighbours: Cu has 5 O (4 at 1.95 to 1.98 and 1 at 2.50 Å) [1 more O at 2.79 Å]. H1 has 1 O at 1.00 Å, and faces 1 O at 1.66 Å (O–H···O 161°). H2 has 1 O at 0.99 Å, and faces 1 O at 1.85 Å (O–H···O 171°). Si has 4 O (1 at 1.62, 1 at 1.64 and 2 at 1.66 Å) [SiO₄ tetrahedron, angles 106 to 113°]. O1 and O3 have 1 Si at 1.62 to 1.64 Å and 2 Cu at 1.95 to 1.98 Å. O2 has 2 H at 0.99 and 1.00 Å (110° apart) and 1 Cu at 2.50 Å. O4 has 2 Si at 1.66 Å (129° apart). The shortest Si–Si distance is 3.00 Å, Cu–Cu 3.00 Å and Cu–Si 3.09 Å.", "DFT ends in this structure both from the starting structure and from a learned potential's guess.", "Formation energy: −1.600 eV per atom, from fcc Cu (space group Fm-3m), H₂ molecules, Si (space group Fd-3m) and O₂ molecules.", "Magnetism: antiferromagnetic, with no net moment. Spins are opposed in all of the Cu–Cu pairs at 3.00 Å and in 2/3 at 3.15 Å. The spins form alternating (110) layers, 1.4 to 2.8 Å apart. The moments within atomic spheres, whose radii are about 0.4 of each atom's shortest bond and so grow with it, are Cu ±0.60; O1 ±0.13 and 0.00 μB. A doubled cell would be over our limit of 80 atoms, so spins that are one cell apart were parallel in every start.", "This is the lowest state found from five collinear starts. On the structure relaxed from parallel spins, rougher runs with fewer k-points give the states these energies in meV per Cu, by the share of Cu–Cu pairs that are opposed: this order (all at 2.98 Å and 2/3 at 3.16 Å), −22; none at 2.98 Å and 2/3 at 3.16 Å, −13.9; all at 2.98 Å and none at 3.16 Å, −9.8; parallel, 0. With each relaxed and with the full k-points, this state lies 24 meV per Cu below parallel spins. The list leaves out the state without moments, which lies at +115.", "This order shifts atoms by up to 0.02 Å, which is averaged out in the structure above. Before that averaging, 1/3 of Cu has 5 O (4 at 1.95 to 1.99 and 1 at 2.48 Å) and 2/3 has 5 O (4 at 1.95 to 1.98 and 1 at 2.52 Å).", "Band gap (optB86b-vdW): 0.77 eV, indirect, from the zone-boundary point k = (0.5, 0, 0.5) to the zone-boundary point k = (0.5, 0.5, 0). The least direct gap is 0.81 eV, at the zone-boundary point k = (0.5, 0, 0.5). Here k is in the reciprocal axes of the conventional cell."]}, "run_times": {"this_calculation": ["The learned potential PET-MAD, first guess at the structure, which DFT may not use (48 atoms): 19 s on 4 vCPUs (Intel Xeon).", "VASP, optB86b-vdW single point, 9 runs (48 atoms): from 2.6 min (3×3×3 k-mesh, light settings) to 6.7 min (40 k-points, spin-polarised) on 32 vCPUs, summing to 39 min.", "The learned potential PET-OMat, finite-difference Hessian to precondition DFT's relaxation, 5 runs (48 atoms): 16 to 30 s each on 4 vCPUs (AMD EPYC), summing to 1.9 min.", "VASP, optB86b-vdW relaxation, 5 runs (48 atoms, spin-polarised): from 21 min (3×3×3 k-mesh, 5 steps) to 48 min (3×3×3 k-mesh, 12 steps) on 32 vCPUs, summing to 2.8 h.", "VASP, optB86b-vdW single point with band energies (48 atoms, 48 k-points, bands at 205 k-points, spin-polarised): 44 min on 32 vCPUs (Intel Xeon).", "Together these used 133 vCPU-hours."]}}